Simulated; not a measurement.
{"formula": "Rb5TlI6", "space_group": "C2/m", "property": "effective masses", "method": {"name": "r²SCAN+rVV10 without spin–orbit coupling or phonons, as the bare bands' conductivity masses, averaged over each edge's carriers at 300 K", "program": "The DFT code and BoltzTraP2 26.3.1"}, "notes": ["A carrier's mass is the harmonic mean over directions.", "The distance to the next band is the least at one k-point, among the states within 0.1 eV of the edge.", "Spin–orbit coupling on its heavy atoms can change the masses markedly.", "Coordinates of k are in the reciprocal axes of the conventional cell.", "The remaining notes are on the crystal's structure and ground state.", "Without spin–orbit coupling, the gap in r²SCAN+rVV10 of a halide of Tl or Pb is typically about 10% too narrow.", "With spin–orbit coupling a gap in r²SCAN+rVV10 is usually too narrow, so it needn't be nearer the real one than the gap without."], "caution": "Some of these results are doubtful; see the notes after them.", "structure": {"cell": {"a": 8.87, "b": 15.367, "c": 8.872, "beta": 109.48}, "sites": [["Rb", "2a", 0, 0, 0], ["Rb", "4g", 0, 0.3317, 0], ["Rb", "4h", 0, 0.1662, 0.5], ["Tl", "2d", 0, 0.5, 0.5], ["I", "4i", 0.2563, 0, 0.7465], ["I", "8j", 0.2448, 0.3368, 0.7454]], "relaxed_in": "r²SCAN+rVV10", "starting_structure": "a calculated one from the Alexandria database"}, "values": {"electron_mass_mₑ": 1.1, "electron_masses_by_direction_mₑ": {"along a": 0.8, "along b": 0.82, "normal to the ab plane": 3.6}, "electron_density_of_states_mass_mₑ": 1.5, "effective_density_of_conduction_states_at_300_K_per_cm3": 4.4e+19, "conduction_bottom_at": "zone-boundary point k = (0, 0, 0.5)", "distance_to_the_next_conduction_band_eV": 0.24, "hole_mass_mₑ": 6.2, "hole_masses_by_direction_mₑ": {"at 6° from [101]": 3.7, "at 6° from [10−1]": 7.1, "along b": 14}, "hole_density_of_states_mass_mₑ": 6.3, "effective_density_of_valence_states_at_300_K_per_cm3": 4e+20, "valence_top_at": "zone-boundary point k = (0, 0, 0.5)", "distance_to_the_next_valence_band_eV": 0.35}, "ground_state": {"method": "r²SCAN+rVV10", "program": "dft", "energy_above_hull_meV_per_atom": 6, "magnetic_order": "none"}, "notes_on_the_results": {"on_the_method": {"known_error": "We have no test on bands as narrow as its holes', whose masses depend strongly on the functional, and whose real carriers often hop as small polarons."}}, "run_times": {"this_property": ["r²SCAN+rVV10 single point with band energies, 5 runs (12 atoms, 3×3×3 k-mesh): from 7 s (bands at 33 k-points) to 29 s (bands at 320 k-points) on 16 vCPUs (AMD EPYC), summing to 99 s.", "BoltzTraP2, band interpolation and Boltzmann transport (12 atoms, 7 bands, 487 irreducible k-points): 6 s on 4 vCPUs (Intel Xeon).", "Together these used 27 vCPU-minutes."]}}